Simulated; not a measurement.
{"what": "the O 1s and Al 2p XPS lines at a defect", "defect": "interstitial H", "place": "2.5 Å into the amorphous Al₂O₃ from interface 2, amorphous Al₂O₃ over amorphous SiO₂", "stack": "amorphous Al₂O₃ on amorphous SiO₂", "series": ["XPS lines: interstitial H in a stack of amorphous Al₂O₃ on amorphous SiO₂, by its depth at interface 2, amorphous Al₂O₃ over amorphous SiO₂"], "model": "The clean cell has 235 atoms and is 11.0 × 11.0 Å in the plane. It repeats 11 Å of amorphous Al₂O₃ and 13 Å of amorphous SiO₂, with no vacuum. The periodic stack has 11 Å of amorphous Al₂O₃ and 13 Å of amorphous SiO₂, with two abrupt interfaces and no hydrogen. Both glasses were melted and quenched together, with walls to keep their cations from mixing, on the learned potential NEP89, and then annealed on the learned potential PET-MAD, while a restraint kept the layers from polarising along the normal. This one was chosen from 8 that r²SCAN relaxed, by their energies, gaps, built-in fields and odd coordinations. r²SCAN aged it by keeping whichever of 140 local disturbances lowered it, and relaxed its atoms and its period at a fixed area. It is one model of many possible local structures.", "method": "XPS binding energies by ΔSCF in VASP 6.6.1, with plane waves to 420 eV and PAW potentials, in the screened hybrid HSE06, the meta-GGA r²SCAN and the GGA PBEsol, each self-consistent. A binding energy is the total energy with one core electron taken from one atom, less the ground state's, with the atoms held. The valence electrons relax about the hole. The hole is spherical and has no spin, and the other core electrons are frozen, so there are no multiplets, spin–orbit splittings, satellites or widths. The structures were relaxed beforehand in our DFT code's HSE06. The runs have the one k-point (¼, ¼, ¼). The electron leaves the cell, and the hole's periodic images are removed by this study's own solution of Komsa and Pasquarello's model, with the layers' calculated optical permittivities. That leaves a lone hole at its nearest interface, with the thick layer on each side going on for ever, and with any layer of under 8.5 Å between them as it is. No layer has free carriers. The defect has the lowest form that a search found near its site, from starts that were built by rule or proposed by learned potentials. It's named as it was built, and its bonds show what it became. Only a few of the added and near atoms have a hole. Most near ones were picked for a bond to an added atom or for the largest change of their potential in our DFT code, so they aren't typical. Each charge has the spin that a search for lower electronic states found in our DFT code, and keeps it with the hole. Of the charges that stayed at the defect, those given are up to three that HSE06 has lowest as the Fermi level crosses the gap of amorphous Al₂O₃, with the one at its top, and the neutral one of a bare O vacancy. None under −4 was tried, and those over +4 only for some impurities and added protons. The defect's own images are removed by that model too, with static permittivities, and its cell is lined up with the clean stack at the far atoms. The PAW files are Al_GW, H, O and Si_GW. VASP's warning from BRMIX comes once, as a charged cell's run starts from neutral atoms' densities, and is harmless there. Where mixing didn't settle, a run went on by direct minimisation, and any error from FEXCP is that first try's.", "known_errors": "Against measurements, this study's HSE06 values (r²SCAN's at metals) were off on average by 0.32 eV (28.4%) in 55 shifts of atoms at interfaces or defects (with the right sign in 50 of the 51 of 0.3 eV or more), 0.33 eV (12.1%) in 16 shifts between layers (with the right sign in 16 of the 16 of 0.3 eV or more) and 0.42 eV (42% of a typical shift of 1 eV) in 38 lines counted from another element's or from a metal's Fermi level. Our marks are 25% with nine right signs in ten for each of the first two groups, and 0.5 eV for the third. By those, the first misses. Without GeO₂'s values, whose miss led us to change Ge's PAW file, the first group was 0.29 eV (26.6%) off, and the first misses. 49 more measured values have no calculated one. A measured peak's assignment to a bonding is itself often inferred, and some were measured on another shell, as Ga's and Ge's 3d. Of the shifts in the first two groups, O's 12 were 0.50 eV (32.1%) off. As a test of the frozen core, HSE06's shifts between gas molecules were set against all-electron ΔSCF in PySCF: O 1s was, on average over 15 shifts, 0.02 eV (1%) off; Al 2p was, on average over 2 shifts, 0.15 eV (12%) off. In r²SCAN, a cell of twice the area moved six shifts in three clean stacks by up to 0.04 eV (4% of a shift of 1 eV), and a 4 × 4 mesh of k-points by up to 0.01. A shift between two layers includes this model's interface dipole. Its error can only be judged from the band offsets, which have the functional's own error too. Over this study's defects the size checks average 0.02, 0.03 and 0.07 eV at charges 0, ±1 and ±2 (about 9, 3 and 6% of the initial-state changes), though far-reaching forms have none. At ±3 and ±4, where few have one, the correction for the defect's images averages 0.4 eV (25%). No higher charge has one, so those are the least sure. ", "notes": ["With the defect in charge −1, 5 bonds beyond the defect's own atoms have formed or broken, so the changes include a rearrangement of the stack."], "conventions": "A shift is positive where the binding energy is higher, and counts from a layer's mean line in the clean stack: O 1s and Al 2p from that of the amorphous Al₂O₃. A mean line is that of the layer's regular inner atoms, with their mean initial state and the mean screening of up to three of them. A shift's initial-state part is that of the core's Kohn–Sham level in the ground state, and its final-state part is the rest, which comes from how the hole is screened. Each binding energy is calculated as a difference from the same line in a gas, and put on an absolute scale by the measured O 1s at 539.9 eV in H₂O (as given in Huang, J. Chem. Theory Comput., 20, 7990, 2024) and Al 2p at 79.33 eV in Al(C₅H₇O₂)₃ (as given in Schaaf, Lawrence Berkeley Laboratory preprint LBL-4176, 1975, on an old scale that is probably about 0.2 eV low). A shift uses no measured value. The valence edge of amorphous Al₂O₃ is its bulk's, at the layer's middle in the clean stack, in each functional's own bands, and a crystal's includes spin–orbit coupling. Its distance from this cell's last filled level is our DFT code's, with r²SCAN's for PBEsol. A measurement from the Fermi level is higher by that level's height over the edge. An IAO charge is an atom's charge in our DFT code's intrinsic atomic orbitals, in HSE06, without the hole. Atoms keep their numbers in the clean stack. A depth counts from the plane that divides two layers, which an interface's own atoms can lie on either side of. Interface 1 is amorphous Al₂O₃ under amorphous SiO₂. Interface 2 is amorphous Al₂O₃ over amorphous SiO₂. Added atoms follow the last. A change is an atom's binding energy with the defect, less its own in the clean stack. Places in Å count from the defect's centre, with z across the layers. In the model of the images the defect is three Gaussian charges of either sign, at that centre and 4 Å above and below it, which add up to its own and are fitted to the far atoms' levels. A size check is what a cell of twice the area, relaxed again, would add to a line's initial-state part, going by the potential at that atom in our DFT code's HSE06. The values don't include it.", "mean_lines_of_the_clean_stack": [{"line": "Al 2p", "layer": "amorphous Al₂O₃", "inner_atoms": 24, "of_which_a_hole_counts_in_the_mean": 3, "shift_eV": "the zero", "Al 2p binding energy from the valence edge of amorphous Al₂O₃, eV": {"HSE06": 72.06, "r²SCAN": 72.88, "PBEsol": 73.17}, "standard_deviation_of_their_initial_state_shifts_in_PBEsol_eV": 0.43, "slope_of_the_layer's_initial_state_shifts_along_z_in_PBEsol_eV_per_nm": -0.09, "part of the line that is screening by the other layers, in the continuum model, eV": 0.03}, {"line": "O 1s", "layer": "amorphous Al₂O₃", "inner_atoms": 36, "of_which_a_hole_counts_in_the_mean": 3, "shift_eV": "the zero", "O 1s binding energy from the valence edge of amorphous Al₂O₃, eV": {"HSE06": 528.57, "r²SCAN": 529.46, "PBEsol": 529.8}, "standard_deviation_of_their_initial_state_shifts_in_PBEsol_eV": 0.51, "slope_of_the_layer's_initial_state_shifts_along_z_in_PBEsol_eV_per_nm": -0.09, "part of the line that is screening by the other layers, in the continuum model, eV": 0.03}, {"line": "O 1s", "layer": "amorphous SiO₂", "inner_atoms": 33, "of_which_a_hole_counts_in_the_mean": 3, "shift_eV": {"HSE06": 0.68, "r²SCAN": 0.68, "PBEsol": 0.68}, "O 1s binding energy from the valence edge of amorphous Al₂O₃, eV": {"HSE06": 529.25, "r²SCAN": 530.14, "PBEsol": 530.48}, "standard_deviation_of_their_initial_state_shifts_in_PBEsol_eV": 0.16, "slope_of_the_layer's_initial_state_shifts_along_z_in_PBEsol_eV_per_nm": -0.02, "part of the line that is screening by the other layers, in the continuum model, eV": -0.04}], "the_same_atoms_in_the_clean_stack": [{"atom": "O89", "place": "3.0 Å into the amorphous Al₂O₃ from interface 2", "bonds_angstrom": {"Al51": 1.724, "Al43": 1.729}, "bond_angles_degrees": [124], "iao_charge": -0.95, "O 1s shift, eV": {"HSE06": -0.77, "r²SCAN": -0.75, "PBEsol": -0.73}, "parts_of_PBEsol's_shift_eV": {"initial_state": -0.59, "final_state": -0.14}}, {"atom": "Al5", "place": "1.6 Å into the amorphous Al₂O₃ from interface 2", "bonds_angstrom": {"O87": 1.752, "O79": 1.764, "O99": 1.791, "O100": 1.844}, "iao_charge": 1.37, "Al 2p shift, eV": {"HSE06": 0.62, "r²SCAN": 0.6, "PBEsol": 0.58}, "parts_of_PBEsol's_shift_eV": {"initial_state": 0.51, "final_state": 0.07}}, {"atom": "Al43", "place": "2.8 Å into the amorphous Al₂O₃ from interface 2", "bonds_angstrom": {"O89": 1.729, "O191": 1.738, "O186": 1.746, "O181": 1.892}, "iao_charge": 1.37, "Al 2p shift, eV": {"HSE06": -0.05, "r²SCAN": -0.05, "PBEsol": -0.01}, "parts_of_PBEsol's_shift_eV": {"initial_state": -0.16, "final_state": 0.15}}], "with_the_defect": [{"charge": "+1", "net_spin_moment_mu_B": 0, "Fermi levels at which our DFT code's HSE06 has it lowest of the charges that stayed at the defect, in eV over the valence edge of amorphous Al₂O₃ where that layer comes nearest, in a gap of 5.44 eV": [0.0, 3.63], "place": "4.0 Å into the amorphous Al₂O₃ from interface 2", "new_bonds_angstrom": {"Al3–O74": 2.1, "O89–H236": 0.97}, "broken_bonds_angstrom": {"Al37–O197": 2.93}, "atoms_with_a_hole": [{"atom": "O89", "which": "bonded to the added H", "place": "3.1 Å into the amorphous Al₂O₃ from interface 2", "bonds_angstrom": {"H236": 0.969, "Al43": 1.856, "Al51": 1.859}, "bond_angles_degrees": [104, 109, 129], "iao_charge": -0.77, "O 1s shift, eV": {"HSE06": 3.06, "r²SCAN": 3.03, "PBEsol": 2.83}, "parts_of_PBEsol's_shift_eV": {"initial_state": 2.41, "final_state": 0.42}, "change_eV": {"HSE06": 3.83, "r²SCAN": 3.78, "PBEsol": 3.56}, "parts_of_PBEsol's_change_eV": {"initial_state": 3.0, "final_state": 0.56}, "size_check_eV": -0.08}, {"atom": "Al5", "which": "3.6 Å from the defect's centre", "place": "1.5 Å into the amorphous Al₂O₃ from interface 2", "bonds_angstrom": {"O87": 1.751, "O79": 1.759, "O99": 1.773, "O100": 1.851}, "iao_charge": 1.37, "Al 2p shift, eV": {"HSE06": 1.2, "r²SCAN": 1.18, "PBEsol": 1.13}, "parts_of_PBEsol's_shift_eV": {"initial_state": 1.06, "final_state": 0.07}, "change_eV": {"HSE06": 0.58, "r²SCAN": 0.57, "PBEsol": 0.55}, "parts_of_PBEsol's_change_eV": {"initial_state": 0.55, "final_state": 0.0}, "size_check_eV": -0.03}, {"atom": "Al43", "which": "2.3 Å from the defect's centre", "place": "2.8 Å into the amorphous Al₂O₃ from interface 2", "bonds_angstrom": {"O191": 1.71, "O186": 1.732, "O181": 1.826, "O89": 1.856}, "iao_charge": 1.41, "Al 2p shift, eV": {"HSE06": 1.47, "r²SCAN": 1.44, "PBEsol": 1.4}, "parts_of_PBEsol's_shift_eV": {"initial_state": 1.24, "final_state": 0.16}, "change_eV": {"HSE06": 1.52, "r²SCAN": 1.49, "PBEsol": 1.42}, "parts_of_PBEsol's_change_eV": {"initial_state": 1.4, "final_state": 0.02}, "size_check_eV": -0.06}], "near_atoms_angstrom": {"H236": [0.0, 0.0, 0.0], "O89": [0.24, -0.29, -0.89], "O73": [0.42, -0.81, 2.03], "O192": [-0.14, 2.17, 0.62], "Al43": [1.9, 0.49, -1.2], "Al51": [-0.29, -2.05, -1.11], "O212": [-2.12, 0.25, 1.58], "Al42": [-1.88, 1.77, 0.67], "O191": [2.74, -0.23, 0.11], "Al36": [2.25, -0.38, 1.83], "O82": [-2.04, -2.07, -0.78], "Al33": [-0.95, -0.05, 2.86], "O87": [-2.62, 1.33, -0.86], "O172": [0.69, -3.05, -0.04], "O186": [1.85, 2.22, -1.25], "Al45": [0.54, -2.65, 1.77], "Al28": [0.25, 3.27, -0.77], "Al5": [-2.0, 1.65, -2.46]}, "PBEsol's initial-state changes of the near atoms' lines, with no hole, eV": {"O89 1s": 3.0, "O73 1s": 0.7, "O192 1s": 0.87, "Al43 2p": 1.4, "Al51 2p": 1.26, "O212 1s": 0.56, "Al42 2p": 0.58, "O191 1s": 0.62, "Al36 2p": 0.49, "O82 1s": 0.6, "Al33 2p": 0.57, "O87 1s": 0.67, "O172 1s": 0.62, "O186 1s": 0.89, "Al45 2p": 0.51, "Al28 2p": 0.77}}, {"charge": "−1", "net_spin_moment_mu_B": 0, "Fermi levels at which our DFT code's HSE06 has it lowest of the charges that stayed at the defect, in eV over the valence edge of amorphous Al₂O₃ where that layer comes nearest, in a gap of 5.44 eV": [3.64, 5.44], "place": "2.2 Å into the amorphous Al₂O₃ from interface 2", "new_bonds_angstrom": {"Al5–H236": 1.67, "Al36–O89": 1.88, "Al44–O175": 2.1, "Al51–H236": 1.88}, "broken_bonds_angstrom": {"Al30–O194": 2.89, "Al36–O175": 3.2, "Al37–O197": 2.94}, "atoms_with_a_hole": [{"atom": "O89", "which": "2.3 Å from the defect's centre", "place": "3.7 Å into the amorphous Al₂O₃ from interface 2", "bonds_angstrom": {"Al43": 1.768, "Al51": 1.785, "Al36": 1.881}, "bond_angles_degrees": [94, 128, 129], "iao_charge": -0.91, "O 1s shift, eV": {"HSE06": -0.44, "r²SCAN": -0.45, "PBEsol": -0.42}, "parts_of_PBEsol's_shift_eV": {"initial_state": -0.39, "final_state": -0.03}, "change_eV": {"HSE06": 0.32, "r²SCAN": 0.3, "PBEsol": 0.3}, "parts_of_PBEsol's_change_eV": {"initial_state": 0.2, "final_state": 0.1}, "size_check_eV": 0.05}, {"atom": "Al5", "which": "bonded to the added H", "place": "1.6 Å into the amorphous Al₂O₃ from interface 2", "bonds_angstrom": {"H236": 1.675, "O87": 1.786, "O79": 1.815, "O100": 1.953, "O99": 1.957}, "iao_charge": 1.22, "Al 2p shift, eV": {"HSE06": -0.33, "r²SCAN": -0.34, "PBEsol": -0.36}, "parts_of_PBEsol's_shift_eV": {"initial_state": -0.19, "final_state": -0.17}, "change_eV": {"HSE06": -0.95, "r²SCAN": -0.94, "PBEsol": -0.93}, "parts_of_PBEsol's_change_eV": {"initial_state": -0.69, "final_state": -0.24}, "size_check_eV": 0.09}, {"atom": "Al43", "which": "3.1 Å from the defect's centre", "place": "2.9 Å into the amorphous Al₂O₃ from interface 2", "bonds_angstrom": {"O186": 1.729, "O191": 1.742, "O89": 1.768, "O181": 1.844}, "iao_charge": 1.4, "Al 2p shift, eV": {"HSE06": 0.01, "r²SCAN": 0.0, "PBEsol": 0.03}, "parts_of_PBEsol's_shift_eV": {"initial_state": -0.08, "final_state": 0.11}, "change_eV": {"HSE06": 0.06, "r²SCAN": 0.06, "PBEsol": 0.04}, "parts_of_PBEsol's_change_eV": {"initial_state": 0.08, "final_state": -0.04}, "size_check_eV": 0.04}], "near_atoms_angstrom": {"H236": [0.0, 0.0, 0.0], "Al5": [-0.88, 1.3, -0.58], "Al51": [0.64, -1.58, 0.81], "O89": [1.74, -0.34, 1.47], "O100": [-0.77, 0.28, -2.24], "O114": [1.3, -1.89, -0.93], "O82": [-1.12, -1.98, 1.07], "O87": [-1.77, 1.5, 0.95], "O79": [0.38, 2.59, -0.53], "O221": [-2.76, -0.41, -0.68], "Al43": [3.0, 0.59, 0.65], "Al27": [-2.33, -2.1, -0.29], "Si135": [2.34, -1.06, -1.92], "Al42": [-1.01, 1.79, 2.49], "O192": [0.73, 2.22, 2.43], "O229": [1.68, -0.1, -2.98], "Al37": [-2.54, 0.29, -2.32]}, "PBEsol's initial-state changes of the near atoms' lines, with no hole, eV": {"Al5 2p": -0.69, "Al51 2p": -0.13, "O89 1s": 0.2, "O100 1s": -0.96, "O114 1s": -0.31, "O82 1s": -0.71, "O87 1s": -0.88, "O79 1s": -0.64, "O221 1s": -0.33, "Al43 2p": 0.08, "Al27 2p": -0.84, "Si135 2p": -0.37, "Al42 2p": -0.66, "O192 1s": -0.43, "O229 1s": -0.53, "Al37 2p": -0.75}}], "agreement_of_the_functionals_on_the_changes": {"margin": 0.1, "all methods": {"on_each_atom's_sign": {"agree": 5, "disagree": 0, "too_close_to_tell": 1}, "on_each_pair's_order": {"agree": 15, "disagree": 0}}, "r²SCAN against HSE06": {"on_each_atom's_sign": {"agree": 5, "disagree": 0, "too_close_to_tell": 1}, "on_each_pair's_order": {"agree": 15, "disagree": 0}, "mean_difference": -0.0167, "mean_absolute_difference_as_percent_of_the_mean_size": 1.7, "mean_absolute_difference_in_changes_between_atoms_as_percent_of_their_mean_size": 1.4}, "PBEsol against HSE06": {"on_each_atom's_sign": {"agree": 5, "disagree": 0, "too_close_to_tell": 1}, "on_each_pair's_order": {"agree": 15, "disagree": 0}, "mean_difference": -0.07, "mean_absolute_difference_as_percent_of_the_mean_size": 6.3, "mean_absolute_difference_in_changes_between_atoms_as_percent_of_their_mean_size": 6.0}}, "median minutes for one hole on 32 CPUs, with each functional starting from the last one's orbitals": {"PBEsol": 2.9, "r²SCAN": 3.2, "HSE06": 13.2}, "run_times": ["single points of the ground state in VASP, in PBEsol, then r²SCAN, then HSE06, 3 runs (235 to 236 atoms): 1,106 to 1,848 s each on 32 vCPUs (AMD EPYC).", "single points with a core hole in VASP, in PBEsol, then r²SCAN, then HSE06, 18 runs (235 to 236 atoms): 880 to 1,622 s each on 32 vCPUs (AMD EPYC, Intel Xeon)."]}